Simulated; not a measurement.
{"formula": "AgAlSeS", "space_group": "Cc", "property": "point defect", "of": {"defect": "interstitial H"}, "method": {"name": "HSE06 supercell at one k-point, with the atoms held where r²SCAN left them after a search in PBEsol, and corrected for its size", "program": "VASP 6.6.1, with our DFT code for the band gap and the permittivities, and pydefect 0.10.1 for the correction", "known_error": "Hydrogen's levels were 0.09 eV from measured ones on average in eight semiconductors."}, "notes": ["Charges from +1 to −1 were calculated, in a supercell of 48 atoms whose images lie 10.7 Å apart. There, at one mean-value k-point, away from Γ, VASP relaxed twelve defect structures with PBEsol, and then, with r²SCAN, the best at each charge that the defect held. A relaxation stops, often at its first step in the second functional, once it is predicted to gain under 4 meV more in the first or 8 meV in the second, and that gain is counted. One that runs out of steps may have up to 50 meV left. The size correction (after Kumagai and Oba) uses a static permittivity of 7.8 to 8.3 by axis.", "Only its likeliest places were calculated, so a lower one may have been missed. Only the nearest neighbours are listed, so longer bonds may be left out.", "The remaining notes are on the crystal's structure and ground state.", "r²SCAN puts Cu's and Ag's filled d levels too high, so such a compound's gap is typically 0.6 to 1.1 eV too narrow, and can close."], "caution": "Some of these results are doubtful; see the notes after them.", "values": {"host_band_gap_eV": 2.68, "stable_charges": [1, -1], "transition_levels": [{"charges": "+1/-1", "above_valence_band_eV": 1.71, "below_conduction_band_eV": 0.98}]}, "structure": {"cell": {"a": 8.291, "b": 8.303, "c": 6.677, "beta": 127.36}, "sites": [["Ag", "4a", 0, 0.1414, 0], ["Al", "4a", 0.016, 0.3799, 0.5011], ["Se", "4a", 0.1545, 0.1399, 0.747], ["S", "4a", 0.1173, 0.4013, 0.2543]], "relaxed_in": "r²SCAN", "starting_structure": "a calculated one, made by putting other elements into a structure from the Materials Project or the Crystallography Open Database and relaxing it with the learned potential PET-OMat"}, "ground_state": {"method": "r²SCAN", "program": "our DFT code", "energy_above_hull_meV_per_atom": 4, "magnetic_order": "none"}, "notes_on_the_results": {"notes": ["VASP then ran HSE06 on three of the defect's structures and on the perfect cell, with the atoms held. Those are the states that were stable in r²SCAN or might become so, and the hybrid hasn't tested any other charge. The valence-band top is the perfect cell's highest level, moved by r²SCAN's step from its k-point to the true top, and the gap of 2.7 eV is HSE06's by our DFT code.", "As the Fermi level rises through the gap, the defect's charge goes from +1 to −1. (+1/−1) lies 1.71 eV above the valence-band top and 0.98 eV below the conduction-band bottom. It takes more than one electron at once (negative U), and there the charge 0 lies 0.58 eV higher.", "Counting from the valence-band top, the study from r²SCAN's energies, in the same gap, has (+1/−1) at 1.63 eV.", "At a charge of +1, it has 1 S at 1.38 Å, and one Ag atom has moved 0.9 Å away from it. At a charge of −1, it has 2 Al at 1.77 to 1.81 Å.", "HSE06 often makes so wide a gap too narrow, by a few tenths of an eV or, in the widest, by over 2 eV, so levels may lie further from one edge or both than is given, and one just inside the true gap may be missed."]}, "run_times": {"this_property": ["Our DFT code, r²SCAN single point (8 atoms, 60 k-points): 10 s on 4 vCPUs (AMD EPYC).", "Our DFT code, HSE06 single point with band energies (8 atoms, 60 k-points, bands at 3 k-points): 54 s on 16 vCPUs (AMD EPYC).", "Our DFT code, r²SCAN single point with band energies (8 atoms, 5×5×5 k-mesh, bands at 4 k-points): 14 s on 4 vCPUs (AMD EPYC).", "Our DFT code, r²SCAN DFPT Γ-point phonons, permittivity and Born charges with their ground state (8 atoms, 80 k-points, further k-points of its own for the field's response): 42 s on 16 vCPUs (AMD EPYC).", "pydefect, finite-size charge corrections, 14 runs: 2 to 3 s each on 4 vCPUs (AMD EPYC), summing to 35 s.", "Its runs, timed or not, include those on the perfect crystal, and the semilocal search for the defect's structures."]}}